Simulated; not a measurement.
{"series": "Capture at the (+1/0) level of interstitials in zinc-blende GaAs", "what_changes": "the atom that is put in", "about": "These values are gathered from the members' own records, and the series may have further members that aren't given here. A pair of members is compared in the methods that have both. The methods disagree on it if two put it in opposite orders, each by more than any stated margin, and it's otherwise too close to tell if one is within that margin. Signs are counted likewise. A percentage is null where the mean size is within the margin. Agreement between methods doesn't show that they're right.", "quantities": [{"quantity": "the level above the valence band, in eV", "methods_and_checks": ["DFT, in supercells of 120 to 224 sites, with the screened hybrid HSE06, r²SCAN with 1/ε∞ of exact exchange (DD-r²SCAN), the middle-range hybrid HISS and plain r²SCAN. Each has its own band edges and its own curves, along the line between the two charges' minima. A small v is a vacancy. HSE06's levels passed their lab check, missing 55 measured ones, mostly in Si, Ge and GaN, by 0.13 eV on average (10% of the gap), while HISS's and r²SCAN's failed it. HSE06's differences within a host missed by 0.14 eV, nearly their own mean size, its only three in oxides were about 0.4 eV too shallow, and no gate oxide or silicon nitride was checked."], "members": [{"member": "N_i", "note": "Its own record has further notes. It's outside the gap in DD-r²SCAN and r²SCAN.", "HSE06": 0.01, "DD-r²SCAN": -0.01, "HISS": 0.03}, {"member": "Ni_i", "note": "Its own record has further notes. It's outside the gap in r²SCAN.", "HISS": 1.0, "r²SCAN": -0.01}, {"member": "Mo_i", "HSE06": 0.86, "DD-r²SCAN": 0.85, "HISS": 1.1, "r²SCAN": 0.63}, {"member": "Ru_i", "HSE06": 0.59, "DD-r²SCAN": 0.51}, {"member": "Rh_i", "note": "Its own record has further notes.", "HSE06": 0.78, "DD-r²SCAN": 0.81, "HISS": 1.01, "r²SCAN": 0.59}, {"member": "Ta_i", "note": "It's outside the gap in r²SCAN.", "HSE06": 1.29, "DD-r²SCAN": 1.27, "HISS": 1.55, "r²SCAN": 1.02}, {"member": "W_i", "DD-r²SCAN": 0.92, "HISS": 1.17, "r²SCAN": 0.71}, {"member": "Ir_i", "note": "Its own record has further notes.", "HISS": 0.52, "r²SCAN": 0.21}, {"member": "Pt_i", "DD-r²SCAN": 0.26, "r²SCAN": 0.11}]}, {"quantity": "the mean of the two charges' relaxation energies, in eV"}, {"quantity": "the classical barrier to capturing an electron, in eV, where the level is in the gap and the curves give one under 2.5", "methods_and_checks": ["DFT, in supercells of 120 to 224 sites, with the screened hybrid HSE06, r²SCAN with 1/ε∞ of exact exchange (DD-r²SCAN), the middle-range hybrid HISS and plain r²SCAN. Each has its own band edges and its own curves, along the line between the two charges' minima. A small v is a vacancy. These missed their lab check: half of 16 in HSE06 were 0.12 to 2.3 eV where the measured activation energy is under 0.09, so a high one doesn't show that the real capture is slow."], "members": [{"member": "N_i", "note": "Its own record has further notes."}, {"member": "Ni_i", "note": "Its own record has further notes. HSE06's is not found, as the level stops moving."}, {"member": "Mo_i"}, {"member": "Ru_i"}, {"member": "Rh_i", "note": "Its own record has further notes. HSE06's is not found, as the level stops moving."}, {"member": "Ta_i", "HSE06": 0.03, "DD-r²SCAN": 0.02, "HISS": 0.0}, {"member": "W_i", "r²SCAN": 0.01}, {"member": "Ir_i", "note": "Its own record has further notes. HSE06's is not found, as the level stops moving."}, {"member": "Pt_i"}]}, {"quantity": "the classical barrier to capturing a hole, in eV, where the level is in the gap and the curves give one under 2.5", "methods_and_checks": ["DFT, in supercells of 120 to 224 sites, with the screened hybrid HSE06, r²SCAN with 1/ε∞ of exact exchange (DD-r²SCAN), the middle-range hybrid HISS and plain r²SCAN. Each has its own band edges and its own curves, along the line between the two charges' minima. A small v is a vacancy. These missed their lab check: half of 16 in HSE06 were 0.12 to 2.3 eV where the measured activation energy is under 0.09, so a high one doesn't show that the real capture is slow."], "members": [{"member": "N_i", "note": "Its own record has further notes.", "HSE06": 0.02, "HISS": 0.02}, {"member": "Ni_i", "note": "Its own record has further notes. HSE06's is not found, as the level stops moving."}, {"member": "Mo_i", "note": "HSE06's, DD-r²SCAN's, HISS's and r²SCAN's rest on an extended curve."}, {"member": "Ru_i", "note": "HSE06's, DD-r²SCAN's, HISS's and r²SCAN's rest on an extended curve."}, {"member": "Rh_i", "note": "Its own record has further notes. HSE06's, DD-r²SCAN's, HISS's and r²SCAN's rest on an extended curve."}, {"member": "Ta_i", "note": "HSE06's and DD-r²SCAN's rest on an extended curve."}, {"member": "W_i", "note": "HSE06's, DD-r²SCAN's, HISS's and r²SCAN's rest on an extended curve."}, {"member": "Ir_i", "note": "Its own record has further notes. HSE06's, DD-r²SCAN's, HISS's and r²SCAN's rest on an extended curve.", "HSE06": 0.01, "DD-r²SCAN": 0.01, "HISS": 0.03, "r²SCAN": 0.0}, {"member": "Pt_i", "note": "HSE06's, DD-r²SCAN's, HISS's and r²SCAN's rest on an extended curve.", "HSE06": 0.0, "DD-r²SCAN": 0.02, "HISS": 0.04, "r²SCAN": 0.0}]}]}